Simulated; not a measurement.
{"formula": "Ag2S", "space_group": "Cmcm", "property": "relaxed structure and formation energy", "method": {"name": "r²SCAN", "program": "dft", "known_error": "On compounds other than oxides and halides in our tests, it missed measured formation enthalpies by 0.06 eV per atom and volumes by 1.6% on average. Its competing phases and elements may have used any of our builds. Put on one zero, their energies agreed within 0.13 meV per atom in nine of ten, but about one magnetic run in fifty ended in another state."}, "notes": ["The hull is built from a list of measured and predicted phases of these elements, in the same method. Most of those were relaxed by a learned potential and then loosely by DFT, which in a few left the potential's cell as it was.", "In our tests the cohesive energies of 22 transition metals missed by 0.4 eV per atom on average, and a compound carries its elements' errors in proportion.", "A label such as Ag1 counts that element's sites, in the structure's order.", "The formation energy is relative to fcc Ag and orthorhombic S₈.", "r²SCAN puts Cu's and Ag's filled d levels too high, so such a compound's gap is typically 0.6 to 1.1 eV too narrow, and can close."], "caution": "Some of these results are doubtful; see the notes after them.", "values": {"formation_energy_eV_per_atom": -0.125, "energy_above_hull_meV_per_atom": 0, "cohesive_energy_eV_per_atom": 3.02, "band_gap_eV": 1.49, "gap_is_direct": false, "least_direct_gap_eV": 1.61, "density_g_per_cm3": 6.73, "volume_Å3_per_atom": 20.38, "magnetic_order": "none", "dimensions_of_bonding": 3, "is_polar": false, "nearest_neighbours_Å": {"Ag–S": 2.42}, "neighbours": {"Ag1": "2 S at 2.42 Å (180° apart) and 4 Ag at 3.11 Å", "Ag2": "3 S (2 at 2.50 and 1 at 2.70 Å) and 4 Ag at 3.11 Å [distorted AgS₃ trigonal plane]", "S": "5 Ag (2 at 2.42, 2 at 2.50 and 1 at 2.70 Å)"}, "lowest_mixture_of_other_formulas": [{"formula": "Ag7S4", "space_group": "Pnma", "share_of_atoms": 0.917, "formation_energy_eV_per_atom": -0.086, "structure_is_by_analogy": true}, {"formula": "Ag", "share_of_atoms": 0.083}], "energy_above_that_mixture_meV_per_atom": -46}, "measured": ["Measured on Ag2S (monoclinic, P21/c): band gap 1.0 eV.", "Measured on Ag2S (monoclinic phase I (distorted anti-PbCl2 type), P21/c): band gap 0.9 eV (synchrotron IR transmission).", "Measured on Ag2S (α, P21/c): band gap 0.9 eV (bulk, approximate value).", "Measured on Ag2S (P21/c): band gap 1.1 eV (approximate).", "Measured on Ag2S (P21/c): band gap 0.9 eV (300 K).", "Measured on Ag2S (P21/c): cohesive energy 3.03 eV per atom (heats of formation).", "Measured on Ag2S (α, monoclinic, P21/c): density 7.23 g/cm³.", "Measured on Ag2S (P21/c): density 7.32 g/cm³ (293 K).", "Measured on Ag2S (α, monoclinic, P21/c): density 7.234 g/cm³ (pycnometric).", "Measured on Ag2S (P21/c): formation enthalpy -33 kJ/mol (298 K).", "Measured on Ag2S (rhombic, P21/c): formation enthalpy -32 kJ/mol (298 K).", "Measured on Ag2S (P21/c): formation enthalpy -7.6 kcal/mol (298 K).", "Measured on Ag2S (P21/c): volume 18.90 Å³/atom (diffraction).", "Measured on Ag2S (P21/c): volume 18.95 Å³/atom (diffraction)."], "structure": {"cell": {"a": 4.76, "b": 6.963, "c": 7.378}, "sites": [["Ag", "4a", 0, 0, 0], ["Ag", "4c", 0, 0.387, 0.25], ["S", "4c", 0, 0.775, 0.25]], "relaxed_in": "r²SCAN", "before_relaxation": {"source": "a calculated one from the Materials Project", "space_group": "C2/m", "cell": {"a": 7.035, "b": 4.779, "c": 7.68, "beta": 90.76}, "sites": [["Ag", "2a", 0, 0, 0], ["Ag", "2c", 0, 0, 0.5], ["Ag", "4i", 0.3956, 0, 0.2323], ["S", "4i", 0.2121, 0, 0.7514]]}}, "notes_on_the_results": {"notes": ["DFT reaches this structure both by itself and after a learned potential has taken the relaxation's first steps. No distortion of lower symmetry was looked for, except any that an order of spins or orbitals brings, so the crystal may be unstable against one.", "The crystal's relaxation began in space group C2/m with 6 atoms in the primitive cell, and ended within 0.03 Å of the higher symmetry of space group Cmcm.", "Through its 2 S, Ag1 shares corners with 8 Ag (Ag–S–Ag 78 to 130°). Through its 3 S, Ag2 shares corners with 12 Ag (Ag–S–Ag 78 to 144°).", "Only estimates put some other structures of this formula higher, so one may still be lower. They rest partly on a stored DFT result in the DFT code's r²SCAN+rVV10, shifted by a fit to the scale of the DFT code's r²SCAN, and partly on a structure that a learned potential relaxed, and DFT didn't.", "No moments survive from a start with parallel spins.", "The band gap is indirect, from the zone-boundary point k = (0.5, 0.5, 0) to a point near k = (0, 0.08, 0). The least direct gap lies at a point near k = (0, 0.08, 0). Here k is in the reciprocal axes of the conventional cell."]}, "run_times": {"relaxation_and_ground_state": ["The learned potential PET-MAD, first guess at the structure, which DFT may not use (6 atoms): 15 s on 4 vCPUs (AMD EPYC).", "r²SCAN single point, 2 runs (6 atoms, 75 k-points, spin-polarised): 7 to 8 s each on 4 vCPUs (AMD EPYC).", "r²SCAN relaxation, 2 runs (6 atoms): 9 s (50 k-points, 6 steps) and 12 s (75 k-points, 9 steps) on 4 vCPUs (AMD EPYC).", "r²SCAN relaxation (6 atoms, 324 k-points, 5 steps): 9 s on 16 vCPUs (AMD EPYC).", "r²SCAN single point with band energies, 3 runs (6 atoms, 75 k-points): from 7 s (bands at 55 k-points) to 12 s (bands at 145 k-points) on 4 vCPUs (AMD EPYC), summing to 27 s.", "Together these used 7.6 vCPU-minutes."]}}